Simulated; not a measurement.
{"formula": "Ag2GeSe2S", "space_group": "Cmc2_1", "property": "lattice thermal conductivity", "of": {"temperature_K": 300}, "method": {"name": "harmonic phonons by finite displacements in r²SCAN+rVV10", "program": "Our DFT code for the forces and phonopy 4.13 for the interpolation, with our own scripts for the force constants and sums", "known_error": "In our tests of r²SCAN, 11 of 136 crystals with a measured structure had an imaginary mode, and in 7 crystals whose lowest mode was at 20i to 73i cm⁻¹, VASP's lay within 9 cm⁻¹ of it."}, "notes": ["Wavevectors q are in the reciprocal axes of the conventional cell.", "The remaining notes are on the crystal's structure and ground state.", "r²SCAN+rVV10 puts Cu's and Ag's filled d levels too high, so such a compound's gap is typically 0.6 to 1.1 eV too narrow, and can close."], "caution": "Some of these results are doubtful; see the notes after them.", "values": {"conductivity_W_per_m_K": null}, "structure": {"cell": {"a": 12.096, "b": 7.22, "c": 6.564}, "sites": [["Ag", "8b", 0.1376, 0.1498, 0], ["Ge", "4a", 0, 0.3439, 0.475], ["Se", "8b", 0.1633, 0.1955, 0.3924], ["S", "4a", 0, 0.3657, 0.8344]], "relaxed_in": "r²SCAN+rVV10", "starting_structure": "a calculated one from the Alexandria database"}, "ground_state": {"method": "r²SCAN+rVV10", "program": "our DFT code", "energy_above_hull_meV_per_atom": 31, "magnetic_order": "none"}, "notes_on_the_results": {"notes": ["No conductivity was calculated, since the Boltzmann equation needs every phonon to be real.", "There are imaginary modes at 1 of the 6 wavevectors that were calculated. The lowest calculated mode is 12i cm⁻¹ at q = (1/2, 1/2, 0). It has 68% of its kinetic energy on Ag and 23% on Se. Ag moves furthest. So the crystal would probably distort at 0 K, unless zero-point motion prevents it. Heat can make such a structure stable, which harmonic phonons can't show."]}, "run_times": {"this_property": ["Our DFT code, r²SCAN+rVV10 single point, 87 runs: from 26 s (12 atoms, 256 k-points) to 2.9 min (24 atoms, 128 k-points) on 16 vCPUs, summing to 1.9 h.", "Our DFT code, r²SCAN DFPT permittivity and Born charges with their ground state (12 atoms, 120 k-points, further k-points of its own for the field's response): 2.2 min on 16 vCPUs (AMD EPYC).", "phonopy, phonon spectrum and thermal properties from given force constants (12 atoms): 5 s on 4 vCPUs (Intel Xeon).", "phonopy, phonon density of states from given force constants (12 atoms): 3 s on 4 vCPUs (Intel Xeon).", "Together these used 31 vCPU-hours."]}}